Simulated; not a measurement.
{"formula": "Y3RuGa3Sn2", "space_group": "P-62m", "property": "Mössbauer parameters", "of": {"nucleus": "119Sn"}, "method": {"name": "r²SCAN", "program": "dft", "known_error": "In our tests its isomer shifts missed 27 measured ones by 0.12 mm/s on average, and its splittings were typically a quarter off, and too large for tin(II)."}, "notes": ["The parameters are for atoms at rest. Velocities are for the γ ray of 23.87 keV. The splitting has the sign of eQVzz, for the excited level's tabulated quadrupole moment Q of −132 mb (Stone, IAEA, INDC(NDS)-0833, 2021).", "The isomer shift is against CaSnO₃ or SnO₂, from the density at the nucleus by a straight line that is fitted to the measured shifts of 27 sites. How well it ranks similar crystals hasn't been tested.", "Spin–orbit coupling is left out, which can move the gradients at and beside Sn. In our tests it moved some heavy elements' by next to nothing, and Bi's in Bi₂Se₃ by over half."], "values": {"sites": {"Sn": {"isomer_shift_mm_per_s": 1.84, "quadrupole_splitting_mm_per_s": 1.26, "Vzz_1e21_V_per_m2": -15.2, "asymmetry": 0, "Vzz_axis": "along c"}}}, "structure": {"cell": {"a": 7.244, "c": 4.345}, "sites": [["Y", "3f", 0.3889, 0, 0], ["Ru", "1a", 0, 0, 0], ["Ga", "3g", 0.7829, 0, 0.5], ["Sn", "2d", "1/3", "2/3", 0.5]], "relaxed_in": "r²SCAN", "starting_structure": "a calculated one from the Alexandria database"}, "ground_state": {"method": "r²SCAN", "program": "dft", "energy_above_hull_meV_per_atom": 36, "magnetic_order": "none"}, "notes_on_the_results": {"notes": ["By Löwdin's projections, Sn's valence shell holds 1.27 s and 3.08 p electrons, of which the p orbital along the axis of Vzz holds 1.17 electrons, and the two across it 0.96 each on average. These counts move charge from anions to cations, so they compare only between sites with like neighbours, and to about 0.03 electron. In our tests such counts followed large changes of a gradient, but not always those of about 10%. In a few test crystals an s electron was worth about +3.6 mm/s of shift, and a p electron −0.4."]}, "run_times": {"this_property": ["r²SCAN single point with electric field gradients (9 atoms, 2,736 k-points): 20 s on 16 vCPUs (AMD EPYC).", "r²SCAN single point with electric field gradients (9 atoms, 1,215 k-points): 37 s on 4 vCPUs (AMD EPYC).", "r²SCAN single point (9 atoms, 588 k-points): 33 s on 4 vCPUs (AMD EPYC).", "Together these used 10 vCPU-minutes."]}}